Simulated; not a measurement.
{"formula": "MgNiF5", "space_group": "C2/c", "property": "magnetic ordering temperature, exchange couplings and magnons", "method": {"name": "r²SCAN+U (U = 2.4 eV on Ni) fit to collinear orders' energies, with a classical Monte Carlo", "program": "The DFT code and UppASD 6.0.2", "known_error": "On oxides and fluorides with a U it was mostly too low, and came within a quarter of the measured ordering temperature for 7 of 9 in our first test but only 1 of 11 in a second, where it gave 0.1 to 2 times the measured one, and it was far too high for a ferromagnetic iodide."}, "notes": ["These values belong to the calculated collinear order, which may well not be the real one, and another order would have others.", "The couplings are from the energies of collinear orders, with the relaxed crystal held. 16 runs were made, in cells of up to 28 atoms. The k-meshes have 30 to 60 points.", "The model leaves out anisotropy, which can hold a collinear order against a small gain.", "The Curie–Weiss temperature is much rougher than an ordering temperature, and can have the wrong sign where couplings compete.", "A coupling's neighbours are the number of such pairs that an atom of its first site has, on average.", "With the same couplings, quantum spins S would have mean-field and Curie–Weiss temperatures (S + 1)/S times as large as these classical ones.", "With a U the couplings and magnons may still be too strong. Classical spins order too low, which can hide that in the temperature.", "The remaining notes are on the crystal's structure and ground state.", "In our tests on five chlorides and bromides, the gap in r²SCAN with a U was up to 1.5 eV too narrow. We have tested no fluoride, whose gap may be several eV too narrow.", "r²SCAN+U can choose the wrong magnetic order, or give one to a crystal that really has none."], "caution": "Some of these results are doubtful; see the notes after them.", "structure": {"cell": {"a": 8.341, "b": 5.854, "c": 7.425, "beta": 117.35}, "sites": [["Mg", "4e", 0, 0.466, 0.25], ["Ni", "4a", 0, 0, 0], ["F", "4e", 0, 0.122, 0.25], ["F", "8f", 0.0264, 0.3012, 0.9585], ["F", "8f", 0.2389, 0.0382, 0.6348]], "relaxed_in": "r²SCAN+U (U = 2.4 eV on Ni)", "starting_structure": "a calculated one from the Materials Project"}, "values": {"neel_temperature_K": 15, "mean_field_temperature_K": 101, "curie_weiss_temperature_K": -97, "model_keeps_the_order": false, "magnon_bandwidth_meV": null, "mean_spins_with_what_they_induce_μB": {"Ni": 1.0}, "chief_couplings": [{"pair": "Ni–Ni", "distance_Å": 3.71, "neighbours": 2, "spins": "opposed", "J_meV": -12.8}, {"pair": "Ni–Ni", "distance_Å": 5.09, "neighbours": 2, "spins": "parallel", "J_meV": -0.01}, {"pair": "Ni–Ni", "distance_Å": 5.85, "neighbours": 2, "spins": "parallel", "J_meV": 0.23}, {"pair": "Ni–Ni", "distance_Å": 6.93, "neighbours": 4, "spins": "opposed", "J_meV": 0.01}]}, "ground_state": {"method": "r²SCAN+U", "program": "dft", "energy_above_hull_meV_per_atom": 43, "magnetic_order": "antiferromagnetic"}, "notes_on_the_results": {"notes": ["They are fitted to E = −Σ J e·e over pairs of unit vectors, so a positive J favours parallel spins. There are 7 couplings, out to 7.3 Å, which take in those of longer bonds. Of the couplings, 3 are too small to tell from none, and taken as none. The fit has no separate term for one bond within that reach, at 7.26 Å, so its coupling is either missing or taken in by others. The fit misses the energies by 0.00 meV per spin, where those energies span 26 meV per spin.", "All of one atom's couplings add up to: Ni +26.0 meV. In such a sum each counts as positive where it favours this order. In the model, parallel spins lie 26 meV per spin above this order, with the structure held.", "Cooled in UppASD, the model ends in another collinear order, 0.02 meV per spin below this order. That gain is 0.2% of the cooled state's energy. In that state the Ni–Ni pairs at 5.09 Å that are parallel in this order have a mean cosine of −1.00.", "In a classical Monte Carlo (UppASD) the cooled state orders at 15 K, against 101 K in mean field. That state isn't the collinear order that was calculated, but is nearly level with it and has no net moment either, so its temperatures are taken for the crystal's. In one direction its order has next to no stiffness, since its layers or chains are hardly coupled or since couplings cancel, and a lone layer or chain of such spins never quite orders. So the Monte Carlo's figure is only an estimate: the temperature at which the order spreads across the finite sample that was simulated, or across one of its layers. Whether and where the real crystal orders would depend on its anisotropy and on quantum fluctuations, which are left out."]}, "run_times": {"this_property": ["r²SCAN+U single point, 2 runs (14 atoms, 60 k-points, spin-polarised): 18 s each on 4 vCPUs (AMD EPYC).", "r²SCAN+U single point, 14 runs (28 atoms, 30 k-points, spin-polarised): 9 to 15 s each on 16 vCPUs (AMD EPYC), summing to 3.0 min.", "UppASD, classical Heisenberg Monte Carlo temperature scan with the model's ground state and spin waves (2 spins and 10 couplings per cell, supercells of some thousands of spins): 47 s on 16 vCPUs (AMD EPYC).", "Together these used 62 vCPU-minutes."]}}